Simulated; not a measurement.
{"formula": "LaThTaN4", "space_group": "I4mm", "property": "refractive index and optical absorption", "method": {"name": "r²SCAN by independent particles, moved to HSE06's gap, without excitons, local fields, phonons or spin–orbit coupling", "program": "dft", "known_error": "In our tests on 54 crystals with direct gaps over 1.2 eV, it missed the refractive index measured below the gap by 3% on average, while Abbe numbers were about a quarter too high, and absorption near the edge was often only half the measured."}, "notes": ["r²SCAN misplaces the f levels of La, so the transitions from or to them are unreliable.", "The onsets share the error of HSE06's gap. In our tests on 150 semiconductors to which it gave 1 to 4 eV, HSE06 missed the measured gap by 0.3 eV on average, and was up to about 1 eV too narrow in ionic ones."], "caution": "Some of these results are doubtful; see the notes after them.", "structure": {"cell": {"a": 4.005, "c": 12.818}, "sites": [["La", "2a", 0, 0, 0], ["Th", "2a", 0, 0, 0.2902], ["Ta", "2a", 0, 0, 0.6419], ["N", "2a", 0, 0, 0.4827], ["N", "2a", 0, 0, 0.8244], ["N", "4b", 0, 0.5, 0.1633]], "relaxed_in": "r²SCAN", "starting_structure": "a calculated one from the Alexandria database"}, "values": {"refractive_index_at_long_wavelengths": 3.07, "electronic_permittivity": 9.43, "refractive_index_at_589_nm": 3.17, "refractive_index_at_589_nm_by_polarisation": {"across c": 3.15, "along c": 3.23}, "birefringence_at_long_wavelengths": 0.161, "birefringence_at_589_nm": 0.074, "abbe_number": null, "onset_of_direct_absorption_at_1_per_μm_eV": 1.18, "onset_above_band_gap_eV": 0.18, "onset_of_direct_absorption_at_10_per_μm_eV": 2.65, "direct_absorption_at_589_nm_per_μm": 6.9, "efficiency_of_an_ideal_solar_cell_0.5_μm_thick_by_direct_absorption_percent": 26.5}, "ground_state": {"method": "r²SCAN", "program": "dft", "energy_above_hull_meV_per_atom": 11, "magnetic_order": "none"}, "notes_on_the_results": {"notes": ["Every transition is moved up by 0.56 eV, which makes the least direct gap 1.13 eV, as in HSE06. The band gap in HSE06 is 1.00 eV, and without phonons nothing is absorbed between the two.", "The transition across r²SCAN's least direct gap, at Γ, is forbidden or nearly so: its Kane energy 2|p|²/m is under 0.01 eV. The first transition at that point whose mean Kane energy is 1 eV or more lies 0.35 eV higher.", "Some polarisation reaches 1 per μm at 1.17 eV, and at 2.05 eV all of them do, a spread of 0.88 eV. By axis, it is first reached at 1.17 eV across c and 2.05 eV along c.", "Up to 8 eV, the mean ε₂, smoothed by 0.1 eV, has peaks of 2.0 at 1.5 eV, 11 at 4.1 eV and 10 at 5.1 eV.", "Light of 589 nm lies above the direct gap, so the index there is the real part of a complex one, which we haven't tested and which can change fast with the wavelength. The mean index rises by 0.1027 from 656 to 486 nm, for an Abbe number of 21.1, which doesn't count, since the crystal absorbs at or near those wavelengths.", "Sunlight (AM1.5G) offers 48.5 mA/cm² above the band gap of 1.00 eV, of which a film 500 nm thick on a mirror, with no reflection at its front, absorbs 41.0 by direct transitions. With only the radiative loss of a perfect absorber with that gap, a film's efficiency would be 26.5%.", "Spin–orbit coupling, which is left out, narrows the least direct gap by 0.15 eV, and may move the onsets by as much.", "The remaining notes are on the crystal's structure and ground state.", "In r²SCAN, a gap as narrow as this crystal's is often half the real one, or less."]}, "run_times": {"this_property": ["HSE06 single point with band energies (7 atoms, 147 k-points, bands at 3 k-points): 18 s on 16 vCPUs (Intel Xeon).", "HSE06 single point (7 atoms, 147 k-points): 18 s on 16 vCPUs (Intel Xeon).", "r²SCAN single point with independent-particle optics (7 atoms, 400 k-points, 200-point k-mesh for the optics, 80 bands, k·p interpolation between the k-points): 67 s on 4 vCPUs (Intel Xeon).", "r²SCAN single point with independent-particle optics (7 atoms, 400 k-points, 1 k-point for the optics, 39 empty bands): 24 s on 4 vCPUs (Intel Xeon).", "Together these used 16 vCPU-minutes."]}}